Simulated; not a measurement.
{"formula": "Ti5VFe4", "space_group": "P4/mmm", "property": "relaxed structure and formation energy", "method": {"name": "r²SCAN", "program": "dft", "known_error": "On magnetic metals in our tests, it missed measured formation enthalpies by 0.08 eV per atom and volumes by 2% on average. Its competing phases and elements may have used one too. Put on one zero, their energies agreed within 0.13 meV per atom in nine of ten, but about one magnetic run in fifty ended in another state."}, "notes": ["A learned potential took the relaxation's first steps, and DFT finished it. No distortion of lower symmetry was looked for, except any that an order of spins or orbitals brings, so the crystal may be unstable against one.", "The hull is built from a list of measured and predicted phases of these elements, in the same method. Most of those were relaxed by a learned potential and then loosely by DFT, which in a few left the potential's cell as it was.", "In our tests the cohesive energies of 22 transition metals missed by 0.4 eV per atom on average, and a compound carries its elements' errors in proportion.", "The states at the Fermi level are averaged over about 0.1 eV.", "A label such as Ti1 counts that element's sites, in the structure's order.", "The formation energy is relative to ω-Ti (lower in r²SCAN than its usual form), bcc V and ferromagnetic bcc Fe.", "Our list of phases has no other structure of this formula, so none was compared.", "r²SCAN puts the magnetic metals Cr, Fe and Co too low in energy beside many of their compounds, so one that has been made can seem unstable, most of all where that element is among its competing phases. In our tests, the formation energies of CoSb, Co₂P, Zr₂Co, HfCo₂, FeGe, FeSi and Cr₃Si lay about 0.1 to 0.2 eV per atom above measured ones, but those of Pt's alloys with Cr or Fe (CrPt₃, FePt, FePt₃ and Fe₃Pt) lay about as far below.", "r²SCAN can give a metal moments that are too large, or that the real one lacks, and can choose the wrong order."], "structure": {"cell": {"a": 2.965, "c": 15.108}, "sites": [["Ti", "1a", 0, 0, 0], ["Ti", "2g", 0, 0, 0.1937], ["Ti", "2g", 0, 0, 0.3873], ["V", "1d", 0.5, 0.5, 0.5], ["Fe", "2h", 0.5, 0.5, 0.0969], ["Fe", "2h", 0.5, 0.5, 0.2909]], "relaxed_in": "r²SCAN", "before_relaxation": {"source": "a calculated one from the Alexandria database", "space_group": "P4/mmm", "cell": {"a": 2.957, "c": 15.232}, "sites": [["Ti", "1a", 0, 0, 0], ["Ti", "2g", 0, 0, 0.1946], ["Ti", "2g", 0, 0, 0.3885], ["V", "1d", 0.5, 0.5, 0.5], ["Fe", "2h", 0.5, 0.5, 0.0968], ["Fe", "2h", 0.5, 0.5, 0.2904]]}}, "values": {"formation_energy_eV_per_atom": -0.174, "energy_above_hull_meV_per_atom": 9, "cohesive_energy_eV_per_atom": 4.85, "band_gap_eV": 0.0, "states_at_fermi_level_per_eV_per_atom": 0.46, "unenhanced_sommerfeld_coefficient_mJ_per_K2_per_mol_of_atoms": 1.07, "density_g_per_cm3": 6.42, "volume_Å3_per_atom": 13.29, "magnetic_order": "antiferromagnetic", "kind_of_order_is_decided_in_this_method": true, "net_moment_μB_per_formula_unit": 0.0, "dimensions_of_bonding": 3, "is_polar": false, "nearest_neighbours_Å": {"Ti–Fe": 2.55, "Ti–V": 2.7}, "neighbours": {"Ti1": "8 Fe at 2.56 Å and 6 Ti (2 at 2.93 and 4 at 2.97 Å)", "Ti2": "8 Fe at 2.56 Å and 6 Ti (2 at 2.93 and 4 at 2.97 Å)", "Ti3": "4 Fe at 2.55 Å, 4 V at 2.70 Å and 6 Ti (1 at 2.93, 4 at 2.97 and 1 at 3.41 Å)", "V": "8 Ti at 2.70 Å and 4 V at 2.97 Å", "Fe1": "8 Ti at 2.56 Å and 6 Fe (2 at 2.93 and 4 at 2.97 Å)", "Fe2": "8 Ti (4 at 2.55 and 4 at 2.56 Å) and 5 Fe (1 at 2.93 and 4 at 2.97 Å)"}, "shortest_distances_of_other_pairs_Å": {"V–Fe": 3.16}, "lowest_mixture_of_other_formulas": [{"formula": "TiFe", "space_group": "Pm-3m", "share_of_atoms": 0.8, "formation_energy_eV_per_atom": -0.228, "structure_is_from": "the Materials Project"}, {"formula": "Ti", "share_of_atoms": 0.1}, {"formula": "V", "share_of_atoms": 0.1}], "energy_above_that_mixture_meV_per_atom": 9}, "notes_on_the_results": {"notes": ["The relaxed crystal is itself among the listed phases, one from Alexandria."]}, "run_times": {"relaxation_and_ground_state": ["The learned potential PET-OMat, first guess at the structure, which DFT may not use (10 atoms): 8 s on 4 vCPUs (AMD EPYC).", "r²SCAN single point, 13 runs (10 atoms): from 8 s (400 k-points, light settings) to 1.8 min (324 k-points, spin-polarised, light settings) on 4 vCPUs, summing to 8.0 min.", "r²SCAN single point, 6 runs (20 atoms, spin-polarised): from 12 s (200 k-points, light settings) to 24 s (324 k-points) on 16 vCPUs (AMD EPYC), summing to 1.8 min.", "r²SCAN single point (20 atoms, 324 k-points, spin-polarised): 4 s on one H100 GPU.", "r²SCAN relaxation, 2 runs (10 atoms, 324 k-points, spin-polarised): 41 s (4 steps) and 95 s (6 steps) on 4 vCPUs (Intel Xeon).", "r²SCAN relaxation, 3 runs (spin-polarised): from 16 s (10 atoms, 324 k-points, 5 steps) to 27 s (20 atoms, 243 k-points, 6 steps) on 16 vCPUs (AMD EPYC), summing to 63 s.", "r²SCAN relaxation (20 atoms, 144 k-points, spin-polarised, 6 steps): 5 s on one H100 GPU.", "r²SCAN single point, 3 runs (10 atoms, spin-polarised, light settings): from 32 s (324 k-points) to 3.0 min (392 k-points) on 4 vCPUs, summing to 4.2 min.", "r²SCAN single point, 2 runs (20 atoms, spin-polarised, light settings): 25 s (196 k-points) and 2.1 min (200 k-points) on 16 vCPUs (AMD EPYC).", "r²SCAN single point with band energies (20 atoms, 324 k-points, bands at 106 k-points, spin-polarised): 4 s on one H100 GPU.", "Together these used 2.4 vCPU-hours and 13 s of an H100."]}}